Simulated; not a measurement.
{"title": "On chlorinated monoclinic HfO₂(-111), with 9.2 Cl per nm², one Hf atom takes 3 Br in exchange for the surface's halide", "sort": "ligand exchange", "process": "A model of a step in thermal atomic layer etching. Materials and reagents are varied systematically, so this pair needn't be a known or workable etch.", "surface": "chlorinated monoclinic HfO₂(-111), with 9.2 Cl per nm². The reacting atom is one of the top Hf atoms, chosen for its bonds to Cl. As prepared it has 4 O and 3 Cl as neighbours, of which no Cl is terminal. But the starting surface here is a rebuilt form that a search found, 0.76 eV below the prepared one in r²SCAN+rVV10, in which the Hf atom has already come out onto the surface, 3.2 Å from its site, and has 5 Cl and 1 O as neighbours. Some O and Cl have also changed sites.", "notation": "Each energy is that of its equation's right side less the left, so it's negative where energy is released. What isn't in square brackets is a gas.", "series": [{"series": "On surfaces of HfO₂ that end in a halide, a metal atom takes 3 Br in exchange for the surface's halide", "what_changes": "the face or the site", "here": "chlorinated monoclinic HfO₂(-111), with 9.2 Cl per nm²"}, {"series": "On chlorinated monoclinic HfO₂(-111), with 9.2 Cl per nm², one Hf atom takes 3 of an anionic ligand in exchange for the surface's halide", "what_changes": "the ligand", "here": "Br"}, {"series": "On chlorinated monoclinic HfO₂(-111), with 9.2 Cl per nm², one Hf atom takes one Br after another", "what_changes": "their number", "here": 3}], "method": {"slab": "The slab was cut from the bulk crystal, with 3 trilayers, of which the lowest is held. Some of the top layer's O were each exchanged for two Cl, at places that were sought with the learned potential PET-MAD and ranked in r²SCAN+rVV10. Its back has the same ending, which is held too. For this record DFT relaxed all but the 42 held atoms of the slab's 120 (Hf₃₆O₆₀Cl₂₄), in a periodic cell of 11.87 by 12.09 Å at 114° (1.31 nm²) that is 30 Å high.", "dft": "Plane-wave PAW DFT in our DFT code, with a cutoff of 570 eV (around which the plane waves fade out), the Γ point alone, Gaussian smearing of 0.02 eV and a dipole correction. Each gas is one molecule in a box, at the same cutoff. Structures were converged on r²SCAN+rVV10's own forces, to 0.03 eV/Å unless a doubt says otherwise, by our optimiser, in which a learned potential only chooses the next point. Each energy is then a single point with a search for lower electronic states, magnetic ones included. The values in HSE06-D3(BJ), rev-vdW-DF2, RPBE and ωB97M-V are such single points on r²SCAN+rVV10's structures, and not those methods' own minima or saddles. RPBE has no dispersion term, so can put a state that dispersion binds, as it does a large adsorbed molecule, far too high.", "search": "Each changed surface was searched with the potential PET-MAD-S 1.6, learned from r²SCAN without spin, with D3(BJ) added, in 288 to 528 relaxations from random starts, short hot dynamics, ligands placed anew and hops of anions. Only forms in which every ligand is whole and bonded to the reacting atom, and no other metal atom has moved by over 1.6 Å, were counted. Those counts include a deeper search, from new starts and with more moves of anions, for the starting surface, the surface with 2 Br on its Hf atom and 2 Cl fewer, the surface with 3 Br on its Hf atom and 3 Cl fewer and the surface without its Hf atom and 4 Cl. The prepared surface stays the start unless DFT puts another form over 0.1 eV lower. The vacancy was also searched without the limit on moves, which gained 0.1 eV at most. More starts were then made from these states' forms and their relatives' (with other ligands, or more or fewer, on this slab or a like one), and most were first relaxed and ranked with a second learned potential. Such a start led DFT to the given form of [the starting surface], [the surface with 2 Br on its Hf atom and 2 Cl fewer] and [the surface with 3 Br on its Hf atom and 3 Cl fewer]. This record's counts and times leave out that ranking, and the starts that weren't kept. Molecules' shapes and spins were searched with the learned potential OrbMol-v2. DFT relaxed the lowest one or few of each, and its own lowest is given. A lower form may exist."}, "known_errors": ["This sort missed our check against the temperatures at which chlorosilanes and TiCl₄ begin to etch fluoride powders, which tests only an order. Over 17 cases, the energy of an atom's whole removal from one flat face in r²SCAN+rVV10 put 28 of 38 like pairs (74%) in the measured order, where the mark was 75% and chance gives 50%. Those cases rest on seven slabs, and no other ligand or sort of surface was tested.", "A search with twice the effort and another seed led DFT to a form of one of the changed surfaces over 0.1 eV lower in 11 of 46 repeated cases (by up to 1.33 eV). Those repeats were made without any deeper search. On halides, slabs with 1.5 to 2.1 times the atoms changed 12 cases' energies by 0.076 eV on average (2.1% of their mean size), and by at most 0.22. VASP, on the same structures and where it found the same total moments, changed 26 cases' energies by 0.035 eV on average (1.3% of their mean size), and by at most 0.18. A finer k-mesh changed 24 cases' energies by 0.007 eV on average (0.2% of their mean size), and by at most 0.08.", "With two or more ligands on the atom, one search alone can miss a far lower form. ", "Molecules and crystals passed our check of the changes between like cases, against measured or tabulated enthalpies, which include the vibrations that these energies lack. r²SCAN+rVV10's mean errors, with their shares of the enthalpies' mean size, were 0.17 eV (5%) for 19 sublimations of halides, 0.10 eV (9%) for 13 gaseous dimers and adducts, 0.31 eV (33%) for 9 gas reactions that each exchange two to four F for Cl (half of it from InF₃ alone) and 0.33 eV (35%) for 4 reactions that form gaseous acetylacetonates. In the first two groups its values mostly lie above the enthalpies. On r²SCAN+rVV10's structures the four shares were 4, 8, 50 and 52% in HSE06-D3(BJ); 11, 10, 39 and 46% in rev-vdW-DF2; 43, 42, 41 and 53% in RPBE; 4, 5, 35 and 24% in ωB97M-V.", "Energies are electronic ones, extrapolated to no smearing, with no zero-point, thermal or entropy terms and no spin–orbit coupling. They hold for this slab and coverage, and the slab's size wasn't varied for this case.", "These are differences between minima. No barrier was calculated, nor any decomposition of the ligands, and each gas is the one written molecule, though some would condense or form larger ones."], "doubts": ["Its Cl are crowded, as close as about 3 Å, so taking one off also releases strain."], "values": [{"quantity": "energy to take up the last ligand from its acid", "definition": "[the surface with 2 Br on its Hf atom and 2 Cl fewer] + HBr → [the surface with 3 Br on its Hf atom and 3 Cl fewer] + HCl", "eV": {"r²SCAN+rVV10": 0.03, "HSE06-D3(BJ)": -0.02, "rev-vdW-DF2": 0.03, "RPBE": 0.06, "ωB97M-V": 0.03}, "agreement": "The 4 methods with dispersion lie on both sides of zero, and span 0.05 eV."}, {"quantity": "energy for the atom to leave with its ligands", "definition": "[the surface with 3 Br on its Hf atom and 3 Cl fewer] → [the surface without its Hf atom and 4 Cl] + HfClBr₃", "eV": {"r²SCAN+rVV10": 2.23, "HSE06-D3(BJ)": 2.6, "rev-vdW-DF2": 1.8, "ωB97M-V": 2.5}}, {"quantity": "energy for the atom to leave as its plain halide", "definition": "[the starting surface] → [the surface without its Hf atom and 4 Cl] + HfCl₄", "eV": {"r²SCAN+rVV10": 2.27, "HSE06-D3(BJ)": 2.53, "rev-vdW-DF2": 1.85, "RPBE": 0.02, "ωB97M-V": 2.51}, "agreement": "The 4 methods with dispersion agree on the sign, and span 0.68 eV, or 30% of r²SCAN+rVV10's value."}, {"quantity": "energy of the whole removal from this site", "definition": "[the starting surface] + 3 HBr → [the surface without its Hf atom and 4 Cl] + HfClBr₃ + 3 HCl", "eV": {"r²SCAN+rVV10": 2.27, "HSE06-D3(BJ)": 2.46, "rev-vdW-DF2": 1.87, "RPBE": 0.05, "ωB97M-V": 2.52}, "agreement": "The 4 methods with dispersion agree on the sign, and span 0.65 eV, or 29% of r²SCAN+rVV10's value. RPBE, without dispersion, has the same sign as r²SCAN+rVV10."}], "notes": ["Around the vacancy, 1 of the surface's own O has changed site. That state's energy includes this, on which the methods can differ much."], "states": {"about": "All of these are r²SCAN+rVV10's, unless a key names another method. An atom's number is its place in the cell, and a bonded neighbour is any atom within about 1.3 times the sum of the covalent radii. A slab's gap and edges are those of the whole thin slab at its k-points, surface states and underside included, so they aren't the material's own. Where a molecule has no bound empty level, its LUMO is a state of its box. The dipole is the whole cell's, and is positive where its positive end is on top. Numbers differ from state to state. Positions are those of the reacting atom, its ligands and their bonded neighbours, or of the atoms around a vacancy, with the vacuum along +z.", "each": [{"state": "the starting surface", "formula": "Hf₃₆O₆₀Cl₂₄", "other_starts_relaxed_by_dft_lie_higher_by_eV": [0.72, 0.72, 0.75, 0.76], "bonded_neighbours_Å": {"Hf107": "O104 2.06, Cl109 2.29, Cl110 2.34, Cl120 2.50, Cl114 2.52, Cl116 2.86"}, "bonds_that_tie_it_to_the_surface_Å": {"Hf107": [2.06, 2.5, 2.52, 2.86]}, "bader_charges_e": {"Hf107": 2.5}, "gap_eV": {"r²SCAN+rVV10": 3.55, "HSE06-D3(BJ)": 4.51}, "band_edges_from_the_vacuum_eV": {"r²SCAN+rVV10": {"highest_filled": -7.9, "lowest_empty": -4.36}, "HSE06-D3(BJ)": {"highest_filled": -8.5, "lowest_empty": -4.0}}, "dipole_e_Å": -0.1, "positions_Å": "O104 6.71 9.08 15.71; Hf107 6.29 8.54 17.65; Cl109 7.94 8.76 19.23; Cl110 4.61 7.65 19.00; Cl114 7.03 6.25 16.92; Cl116 3.93 8.69 16.04; Cl120 5.54 10.93 17.63"}, {"state": "the surface with 2 Br on its Hf atom and 2 Cl fewer", "formula": "Hf₃₆O₆₀Br₂Cl₂₂", "other_starts_relaxed_by_dft_lie_higher_by_eV": [0.73, 0.74, 0.75, 0.91, 1.04, 1.12], "bonded_neighbours_Å": {"Hf107": "O104 2.06, Cl118 2.29, Cl112 2.52, Cl114 2.86, Br120 2.49, Br119 2.64"}, "bonds_that_tie_it_to_the_surface_Å": {"Hf107": [2.06, 2.52, 2.86]}, "ligands'_bonds_to_metal_atoms_Å": ["Br: Br119–Hf101 2.87, Br119–Hf107 2.64", "Br: Br120–Hf107 2.49"], "rise_from_its_starting_place_Å": 0.02, "bader_charges_e": {"Hf107": 2.44, "Br119": -0.61, "Br120": -0.56, "sum over the ligands": -1.18}, "gap_eV": {"r²SCAN+rVV10": 3.49, "HSE06-D3(BJ)": 4.38}, "dipole_e_Å": -0.1}, {"state": "the surface with 3 Br on its Hf atom and 3 Cl fewer", "formula": "Hf₃₆O₆₀Br₃Cl₂₁", "other_starts_relaxed_by_dft_lie_higher_by_eV": [0.72, 0.74, 0.74, 1.15], "bonded_neighbours_Å": {"Hf107": "O104 2.06, Br120 2.44, Br119 2.49, Br118 2.64, Cl112 2.52, Cl114 2.86"}, "bonds_that_tie_it_to_the_surface_Å": {"Hf107": [2.06, 2.52, 2.86]}, "ligands'_bonds_to_metal_atoms_Å": ["Br: Br118–Hf101 2.87, Br118–Hf107 2.64", "Br: Br119–Hf107 2.49", "Br: Br120–Hf107 2.44"], "rise_from_its_starting_place_Å": 0.03, "bader_charges_e": {"Hf107": 2.4, "Br118": -0.61, "Br119": -0.56, "Br120": -0.51, "sum over the ligands": -1.69}, "gap_eV": {"r²SCAN+rVV10": 3.29, "HSE06-D3(BJ)": 4.16}, "band_edges_from_the_vacuum_eV": {"r²SCAN+rVV10": {"highest_filled": -7.61, "lowest_empty": -4.32}, "HSE06-D3(BJ)": {"highest_filled": -8.11, "lowest_empty": -3.96}}, "dipole_e_Å": -0.08, "positions_Å": "Hf101 5.31 10.67 14.95; O104 6.72 9.09 15.75; Hf107 6.28 8.50 17.68; Cl112 7.03 6.22 16.90; Cl114 3.94 8.68 16.03; Br118 5.47 11.02 17.79; Br119 4.49 7.51 19.11; Br120 8.03 8.68 19.37"}, {"state": "HBr", "formula": "HBr", "bonded_neighbours_Å": {"H1": "Br2 1.42"}, "bader_charges_e": {"H1": 0.13, "Br2": -0.13}}, {"state": "HCl", "formula": "HCl", "bonded_neighbours_Å": {"H1": "Cl2 1.28"}, "bader_charges_e": {"H1": 0.29, "Cl2": -0.29}}, {"state": "the surface without its Hf atom and 4 Cl", "formula": "Hf₃₅O₆₀Cl₂₀", "other_starts_relaxed_by_dft_lie_higher_by_eV": [0.0, 0.34, 0.34, 0.5], "bonded_neighbours_Å": {"Cl115": "Hf94 2.48, Hf101 2.60", "O104": "Hf88 1.93, Hf101 1.98", "Hf101": "O104 1.98, O98 1.98, O77 2.00, O93 2.15, O87 2.29, Cl115 2.60", "Hf94": "O99 2.06, O85 2.11, O82 2.12, O93 2.16, O73 2.22, Cl115 2.48, Cl111 2.68", "Cl108": "Hf59 2.53, Hf89 2.55", "Cl109": "Hf95 2.54, Hf100 2.62", "Hf89": "O105 2.04, O80 2.05, O85 2.20, O83 2.25, O71 2.34, Cl114 2.38, Cl108 2.55", "Hf88": "O104 1.93, O84 2.08, O92 2.14, O79 2.20, O72 2.24, O87 2.26, Cl113 2.69"}, "gap_eV": {"r²SCAN+rVV10": 3.48, "HSE06-D3(BJ)": 4.45}, "dipole_e_Å": 0.34, "positions_Å": "Hf88 2.24 9.04 14.48; Hf89 7.80 5.41 14.71; Hf94 8.46 9.37 14.71; Hf101 5.12 10.62 14.81; O104 3.85 9.27 15.52; Cl108 5.81 6.82 13.96; Cl109 3.71 5.14 16.27; Cl115 6.57 9.03 16.29"}, {"state": "HfClBr₃", "formula": "HfBr₃Cl", "bonded_neighbours_Å": {"Hf1": "Cl2 2.30, Br4 2.45, Br3 2.45, Br5 2.45"}, "bader_charges_e": {"Hf1": 2.27, "Cl2": -0.59, "Br3": -0.56, "Br4": -0.56, "Br5": -0.56}, "homo_lumo_gap_eV": {"r²SCAN+rVV10": 5.06, "HSE06-D3(BJ)": 5.86}, "positions_Å": "Hf1 8.52 8.47 7.73; Cl2 8.67 9.38 9.83; Br3 9.40 6.19 7.77; Br4 9.82 9.83 6.16; Br5 6.17 8.44 7.03"}, {"state": "HfCl₄", "formula": "HfCl₄", "bonded_neighbours_Å": {"Hf1": "Cl5 2.30, Cl4 2.30, Cl2 2.30, Cl3 2.30"}, "bader_charges_e": {"Hf1": 2.39, "Cl5": -0.6}}]}, "run_times": ["r²SCAN+rVV10 relaxation in our DFT code, with the learned potential PET-MAD choosing the steps, 29 runs (115 to 120 atoms): 49 to 140 s each on 16 vCPUs (AMD EPYC, AMD EPYC 9755, Intel Xeon).", "r²SCAN+rVV10 single point in our DFT code, with a search for lower electronic states, 29 runs (115 to 120 atoms): 109 to 1,338 s each on 16 vCPUs (AMD EPYC, AMD EPYC 9755, Intel Xeon).", "search for low forms with the learned potential PET-MAD and D3(BJ), 8 runs (115 to 120 atoms): 736 to 2,936 s each on 16 vCPUs (AMD EPYC, Intel Xeon).", "search for low forms with the learned potential PET-MAD and D3(BJ), 3 runs (115 to 120 atoms): 1,703 to 2,134 s each on 32 vCPUs (AMD EPYC, Intel Xeon).", "rev-vdW-DF2 single point in our DFT code, with a search for lower electronic states, 5 runs (115 to 120 atoms): 59 to 175 s each on 16 vCPUs (AMD EPYC, AMD EPYC 9755).", "RPBE single point in our DFT code, with a search for lower electronic states, 5 runs (115 to 120 atoms): 42 to 152 s each on 16 vCPUs (AMD EPYC, AMD EPYC 9755).", "HSE06-D3(BJ) single point in our DFT code, with a search for lower electronic states, 3 runs (120 atoms): 22 s each on one H100.", "ωB97M-V single point in our DFT code, with a search for lower electronic states, 3 runs (120 atoms): 63 to 77 s each on one H100.", "search for a molecule's low forms with the learned potential OrbMol-v2, 4 runs (2 to 5 atoms): 9 to 13 s each on 8 vCPUs (AMD EPYC, Intel Xeon).", "r²SCAN+rVV10 relaxation of a molecule in our DFT code, with the learned potential OrbMol-v2 choosing the steps, 4 runs (2 to 5 atoms): 13 to 180 s each on 16 vCPUs (AMD EPYC, Intel Xeon).", "r²SCAN+rVV10 single point of a molecule in our DFT code, with a search for lower electronic states, 4 runs (2 to 5 atoms): 36 to 129 s each on 8 vCPUs (AMD EPYC, Intel Xeon).", "rev-vdW-DF2 single point of a molecule in our DFT code, with a search for lower electronic states, 4 runs (2 to 5 atoms): 19 to 62 s each on 8 vCPUs (AMD EPYC, Intel Xeon).", "RPBE single point of a molecule in our DFT code, with a search for lower electronic states, 4 runs (2 to 5 atoms): 9 to 37 s each on 8 vCPUs (AMD EPYC, Intel Xeon).", "HSE06-D3(BJ) single point of a molecule in our DFT code, with a search for lower electronic states, 2 runs (2 atoms): 17 to 21 s each on 8 vCPUs (AMD EPYC).", "ωB97M-V single point of a molecule in our DFT code, with a search for lower electronic states, 2 runs (2 atoms): 59 to 60 s each on 8 vCPUs (AMD EPYC).", "HSE06-D3(BJ) single point in our DFT code, with a search for lower electronic states (115 atoms): 23 s on one H200.", "ωB97M-V single point in our DFT code, with a search for lower electronic states (115 atoms): 60 s on one H200.", "HSE06-D3(BJ) single point of a molecule in our DFT code, with a search for lower electronic states (5 atoms): 58 s on 16 vCPUs (Intel Xeon).", "ωB97M-V single point of a molecule in our DFT code, with a search for lower electronic states (5 atoms): 97 s on 16 vCPUs (Intel Xeon).", "HSE06-D3(BJ) single point of a molecule in our DFT code, with a search for lower electronic states (5 atoms): 12 s on one H100.", "ωB97M-V single point of a molecule in our DFT code, with a search for lower electronic states (5 atoms): 16 s on one H200.", "HSE06-D3(BJ) single point in our DFT code, with a search for lower electronic states (115 atoms): 547 s on 16 vCPUs (AMD EPYC).", "ωB97M-V single point in our DFT code, with a search for lower electronic states (115 atoms): 2,744 s on 16 vCPUs (AMD EPYC)."]}